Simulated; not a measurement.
{"formula": "Ba9In3N2", "space_group": "P6_3/mmc", "property": "electric field gradients and quadrupole couplings", "method": {"name": "r²SCAN", "program": "dft", "known_error": "In our tests on 74 crystals, none a known magnet or with a U, 83 quadrupole couplings lay typically 10% from the measured ones, but small ones can be far off, and in four salts with nearly degenerate d orbitals Fe's Mössbauer splittings were mostly 1.6 to 3 times too large."}, "notes": ["Spin–orbit coupling is left out, which can move the gradients at and beside In. In our tests it moved some heavy elements' by next to nothing, and Bi's in Bi₂Se₃ by over half.", "The gradients are those of the magnetic state, whose order, uneven filling of the orbitals or slight distortion can give a site a gradient or an asymmetry that the structure's symmetry forbids. An NQR line leaves out the hyperfine field of that order, which would split it.", "The remaining notes are on the crystal's structure and ground state.", "r²SCAN can give a metal moments that are too large, or that the real one lacks, and can choose the wrong order."], "caution": "Some of these results are doubtful; see the notes after them.", "structure": {"cell": {"a": 7.959, "c": 19.834}, "sites": [["Ba", "6h", 0.4898, 0.9796, 0.25], ["Ba", "12k", 0.1738, 0.3476, 0.0894], ["In", "2b", 0, 0, 0.25], ["In", "4f", "1/3", "2/3", 0.5752], ["N", "4f", "1/3", "2/3", 0.1612]], "relaxed_in": "r²SCAN", "starting_structure": "a calculated one from the Alexandria database"}, "values": {"sites": null}, "ground_state": {"method": "r²SCAN", "program": "dft", "energy_above_hull_meV_per_atom": 0, "magnetic_order": "ferromagnetic", "kind_of_order_is_decided_in_this_method": false}, "notes_on_the_results": {"notes": ["The gradients are for atoms at rest. Vzz is the tensor's principal value of largest size, in 10²¹ V/m², and η its asymmetry. C_Q is the size of eQVzz/h, for ¹¹⁵In, which has spin 9/2 and Q = +772 mb (Stone, IAEA, INDC(NDS)-0833, 2021). A site's number counts its element's sites in the structure's order. None is given as a value, since a gradient at In didn't settle.", "The gradient at In1 didn't settle, since its Vzz of about −0.68 changes by 0.61 on a coarser mesh of k-points.", "At In2, Vzz = +5.85 along c and η = 0, so ¹¹⁵In has C_Q = 109 MHz and its highest NQR line at 18.2 MHz.", "By Löwdin's projections, In2's p orbital along the axis of Vzz holds 0.70 electrons, and the two across it 0.79 each on average. These counts move charge from anions to cations, so they compare only between sites with like neighbours, and to about 0.03 electron. In our tests an imbalance of under 0.2 electron followed the gradient poorly.", "Vzz at other sites: Ba1 +5.51, Ba2 −8.40, N −0.09.", "At another element's site that isn't called unsure, a coarser mesh of k-points may change the gradient by up to a quarter, or by 0.04 × 10²¹ V/m² where it is small.", "The remaining notes are on the crystal's structure and ground state.", "The magnetic order is undecided, since the lowest states are too close to rank with confidence."]}, "run_times": {"this_property": ["r²SCAN single point with electric field gradients, 2 runs (28 atoms, spin-polarised): 3.8 min (147 k-points) and 18 min (81 k-points) on 16 vCPUs (Intel Xeon).", "r²SCAN single point (28 atoms, 147 k-points, spin-polarised): 4.7 min on 16 vCPUs (Intel Xeon).", "Together these used 7.1 vCPU-hours."]}}